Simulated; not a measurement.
{"formula": "YRuSb", "space_group": "Pnma", "property": "plasma frequency and Fermi velocity", "method": {"name": "r²SCAN", "program": "The DFT code and BoltzTraP2 26.3.1", "known_error": "In our tests on 28 metals, its plasma frequencies missed the measured ones by 13% in the median and were mostly too high, most of all in the magnets Fe and FeSn, at 1.7 and 2.6 times the measured."}, "notes": ["BoltzTraP2 interpolated the bands from 156 irreducible k-points. The sums over the Fermi surface are at 300 K, without spin–orbit coupling. The plasma frequency is Drude's, unscreened. All electrons are taken to have one mean free path λ, which isn't calculated. Correlations that make electrons heavier are left out."], "structure": {"cell": {"a": 7.212, "b": 4.569, "c": 7.689}, "sites": [["Y", "4c", 0.0083, 0.25, 0.2021], ["Ru", "4c", 0.3487, 0.25, 0.9403], ["Sb", "4c", 0.214, 0.25, 0.6089]], "relaxed_in": "r²SCAN", "starting_structure": "a calculated one from the Alexandria database"}, "values": {"plasma_frequency_eV": 1.85, "rms_fermi_velocity_1e5_m_per_s": 2.66, "resistivity_times_mean_free_path_1e-16_ohm_m2": 42.0, "lowest_plasma_frequency_eV": 1.57, "highest_plasma_frequency_eV": 2.08, "resistivity_times_mean_free_path_along_best_axis_1e-16_ohm_m2": 32.2, "resistivity_times_mean_free_path_along_worst_axis_1e-16_ohm_m2": 53.3}, "ground_state": {"method": "r²SCAN", "program": "dft", "energy_above_hull_meV_per_atom": 117, "magnetic_order": "none"}, "notes_on_the_results": {"notes": ["The plasma frequency is 2.08 eV along b, 1.86 along c and 1.57 along a, with a root mean square of 1.85. On their own k-mesh, these sums have 0.39 states per eV and atom at the Fermi level.", "The resistivity times λ is 32.2 × 10⁻¹⁶ Ω m² along b, 46.3 along c and 53.3 along a, with a harmonic mean of 42.0."]}, "run_times": {"this_property": ["r²SCAN single point with band energies, 3 runs (12 atoms, 200 k-points): from 10 s (bands at 63 k-points) to 24 s (bands at 320 k-points) on 16 vCPUs, summing to 50 s.", "BoltzTraP2, band interpolation and Boltzmann transport, 2 runs (12 atoms): 2 s (5 bands, 63 irreducible k-points) and 2 s (7 bands, 156 irreducible k-points) on 4 vCPUs (AMD EPYC).", "Together these used 14 vCPU-minutes."]}}